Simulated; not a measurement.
{"series": "Ions by the loss of C6H6 from W(C6H6)(CO)ₙ, in the gas", "what_changes": "the number of CO ligands, n", "about": "These values are gathered from the members' own records, and the series may have further members that aren't given here. A pair of members is compared in the methods that have both. The methods disagree on it if two put it in opposite orders, each by more than any stated margin, and it's otherwise too close to tell if one is within that margin. Signs are counted likewise. A percentage is null where the mean size is within the margin. Agreement between methods doesn't show that they're right.", "quantities": [{"quantity": "the threshold at 0 K of dissociative ionisation, in eV", "methods_and_checks": ["A threshold is the least energy that an electron has to bring for the parts at rest, with no barrier or resonance calculated, and a negative one means that the step gives out energy. Single points in PySCF, in a triple-zeta basis with diffuse functions (quadruple zeta for CCSD(T)), on ωB97X-D3(BJ) structures, with a shared spin–orbit shift and, unless the value is vertical, zero-point energy. A member may never have been made. Each ion has the lowest form that any start reached. Other isomers weren't searched for, and may lie lower. The check that follows covers only the members that are marked as within it. On 16 measured thresholds of dissociative ionisation (of halomethanes, three hydrides and three carbonyls), ωB97M-V is off by a mean of 0.25 eV (2.1%), which passes the limit of 3% that was set beforehand, as do its trends."], "members": [{"member": "e⁻ + W(C6H6) → W⁺ + C6H6 + 2 e⁻", "note": "CCSD(T) is unsure, since its triples move it by 0.79 eV for this value. The singlet of W(C6H6) lies too close to its triplet to be sure of its spin.", "ωB97M-V": 9.52, "PBE0-D3(BJ)": 9.75, "r²SCAN-D4": 9.7, "B2GP-PLYP-D3(BJ)": 10.01, "CCSD(T)": 9.78}, {"member": "e⁻ + W(C6H6)(CO)2 → W(CO)2⁺ + C6H6 + 2 e⁻", "note": "The sextet of W(CO)2⁺ lies too close to its quartet to be sure of its spin.", "ωB97M-V": 10.64, "PBE0-D3(BJ)": 10.86, "r²SCAN-D4": 10.91, "B2GP-PLYP-D3(BJ)": 11.33}, {"member": "e⁻ + W(C6H6)(CO)3 → W(CO)3⁺ + C6H6 + 2 e⁻", "ωB97M-V": 11.19, "PBE0-D3(BJ)": 11.41, "r²SCAN-D4": 11.43, "B2GP-PLYP-D3(BJ)": 11.77}], "agreement": {"margin": 0.05, "all methods": {"on_each_member's_sign": {"agree": 3, "disagree": 0}, "on_each_pair's_order": {"agree": 3, "disagree": 0}}, "PBE0-D3(BJ) against ωB97M-V": {"on_each_member's_sign": {"agree": 3, "disagree": 0}, "on_each_pair's_order": {"agree": 3, "disagree": 0}, "mean_difference": 0.223, "mean_absolute_difference_as_percent_of_the_mean_size": 2.1, "mean_absolute_difference_in_changes_between_members_as_percent_of_their_mean_size": 0.6}, "r²SCAN-D4 against ωB97M-V": {"on_each_member's_sign": {"agree": 3, "disagree": 0}, "on_each_pair's_order": {"agree": 3, "disagree": 0}, "mean_difference": 0.23, "mean_absolute_difference_as_percent_of_the_mean_size": 2.2, "mean_absolute_difference_in_changes_between_members_as_percent_of_their_mean_size": 5.4}, "B2GP-PLYP-D3(BJ) against ωB97M-V": {"on_each_member's_sign": {"agree": 3, "disagree": 0}, "on_each_pair's_order": {"agree": 3, "disagree": 0}, "mean_difference": 0.587, "mean_absolute_difference_as_percent_of_the_mean_size": 5.6, "mean_absolute_difference_in_changes_between_members_as_percent_of_their_mean_size": 12.0}}}, {"quantity": "the threshold at 0 K of dissociative attachment, with the electron on what remains, in eV", "methods_and_checks": ["A threshold is the least energy that an electron has to bring for the parts at rest, with no barrier or resonance calculated, and a negative one means that the step gives out energy. Single points in PySCF, in a triple-zeta basis with diffuse functions (quadruple zeta for CCSD(T)), on ωB97X-D3(BJ) structures, with a shared spin–orbit shift and, unless the value is vertical, zero-point energy. A member may never have been made. Each ion has the lowest form that any start reached. Other isomers weren't searched for, and may lie lower. Thresholds of attachment aren't checked against measurements."], "members": [{"member": "e⁻ + W(C6H6) → W⁻ + C6H6", "note": "The singlet of W(C6H6) lies too close to its triplet to be sure of its spin.", "ωB97M-V": 0.89, "PBE0-D3(BJ)": 1.18, "r²SCAN-D4": 1.08, "B2GP-PLYP-D3(BJ)": 1.48, "CCSD(T)": 1.05}, {"member": "e⁻ + W(C6H6)(CO)2 → W(CO)2⁻ + C6H6", "note": "In ωB97M-V, W(CO)2⁻ is a mixture of spins (⟨S²⟩ is 1.28, against 0.75 for a pure doublet), and no energy is corrected for that.", "ωB97M-V": 1.99, "PBE0-D3(BJ)": 1.9, "r²SCAN-D4": 1.75, "B2GP-PLYP-D3(BJ)": 2.22}, {"member": "e⁻ + W(C6H6)(CO)3 → W(CO)3⁻ + C6H6", "ωB97M-V": 1.75, "PBE0-D3(BJ)": 1.47, "r²SCAN-D4": 1.33, "B2GP-PLYP-D3(BJ)": 1.7}], "agreement": {"margin": 0.05, "all methods": {"on_each_member's_sign": {"agree": 3, "disagree": 0}, "on_each_pair's_order": {"agree": 3, "disagree": 0}}, "PBE0-D3(BJ) against ωB97M-V": {"on_each_member's_sign": {"agree": 3, "disagree": 0}, "on_each_pair's_order": {"agree": 3, "disagree": 0}, "mean_difference": -0.0267, "mean_absolute_difference_as_percent_of_the_mean_size": 14.3, "mean_absolute_difference_in_changes_between_members_as_percent_of_their_mean_size": 51.8}, "r²SCAN-D4 against ωB97M-V": {"on_each_member's_sign": {"agree": 3, "disagree": 0}, "on_each_pair's_order": {"agree": 3, "disagree": 0}, "mean_difference": -0.157, "mean_absolute_difference_as_percent_of_the_mean_size": 18.4, "mean_absolute_difference_in_changes_between_members_as_percent_of_their_mean_size": 55.5}, "B2GP-PLYP-D3(BJ) against ωB97M-V": {"on_each_member's_sign": {"agree": 3, "disagree": 0}, "on_each_pair's_order": {"agree": 3, "disagree": 0}, "mean_difference": 0.257, "mean_absolute_difference_as_percent_of_the_mean_size": 18.8, "mean_absolute_difference_in_changes_between_members_as_percent_of_their_mean_size": 58.2}}}]}